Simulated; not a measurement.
{"formula": "V3OF7", "space_group": "C222_1", "property": "effective masses", "method": {"name": "r²SCAN+U without spin–orbit coupling or phonons, as the bare bands' conductivity masses, averaged over each edge's carriers at 300 K", "program": "The DFT code and BoltzTraP2 26.3.1"}, "notes": ["A carrier's mass is the harmonic mean over directions.", "The distance to the next band is the least at one k-point, among the states within 0.1 eV of the edge.", "A density-of-states mass is that of one band with both spins which would hold as many carriers.", "The moments are held in their order, which a real crystal may have lost at 300 K. Another order, even of nearly the same energy, can halve or double a heavy mass.", "Values are capped at 50 mₑ. A heavier mass is only rough, and the interpolation's noise can make it far too light.", "These masses can depend strongly on the U, and with the same U two codes differed by a quarter in one of our tests. Real carriers in such a crystal may hop as small polarons, which are left out.", "Coordinates of k are in the reciprocal axes of the conventional cell.", "The remaining notes are on the crystal's structure and ground state.", "In our tests on five chlorides and bromides, the gap in r²SCAN with a U was up to 1.5 eV too narrow. We have tested no fluoride, whose gap may be several eV too narrow.", "r²SCAN+U can choose the wrong magnetic order, or give one to a crystal that really has none.", "With a U, an order of the d orbitals can distort a crystal far more than it really does."], "caution": "Some of these results are doubtful; see the notes after them.", "structure": {"cell": {"a": 3.952, "b": 15.006, "c": 9.809}, "sites": [["V", "4b", 0, 0.0411, 0.25], ["V", "8c", 0.0017, 0.18, 0.9259], ["O", "4b", 0, 0.7923, 0.25], ["F", "4b", 0, 0.5394, 0.25], ["F", "8c", 0.0018, 0.3023, 0.0343], ["F", "8c", 0.0044, 0.1349, 0.1159], ["F", "8c", 0.0074, 0.0526, 0.6146]], "relaxed_in": "r²SCAN+U (U = 1 eV on V)", "starting_structure": "a calculated one from the Alexandria database"}, "values": {"electron_mass_mₑ": 6.5, "electron_masses_by_direction_mₑ": {"along a": 4.2, "along c": 5.2, "along b": 32}, "electron_density_of_states_mass_mₑ": 3.5, "effective_density_of_conduction_states_at_300_K_per_cm3": 1.6e+20, "conduction_bottom_at": "zone-boundary point k = (0, 1, 0)", "distance_to_the_next_conduction_band_of_its_spin_eV": 0.0, "distance_to_the_conduction_bottom_of_the_other_spin_eV": 1.31, "hole_mass_mₑ": 11, "hole_masses_by_direction_mₑ": {"along a": 6.4, "along c": 10, "along b": "over 50"}, "hole_density_of_states_mass_mₑ": 9.4, "effective_density_of_valence_states_at_300_K_per_cm3": 7.3e+20, "valence_top_at": "near k = (0.44, 0, 0.09)", "distance_to_the_next_valence_band_of_its_spin_eV": 0.0, "distance_to_the_valence_top_of_the_other_spin_eV": "over 3"}, "ground_state": {"method": "r²SCAN+U", "program": "dft", "energy_above_hull_meV_per_atom": 82, "magnetic_order": "ferromagnetic", "kind_of_order_is_decided_in_this_method": false}, "notes_on_the_results": {"notes": ["Holes, whose edge lies at a point near k = (0.44, 0, 0.09): 6.39 mₑ along a, 10.2 along c and 57 along b, with a harmonic mean of 11.0. Their density-of-states mass, that of one band with both spins which would hold as many carriers as all their valleys do, is 9.43 mₑ. At the edge's own wavevector, the next band of its spin lies 0.08 eV lower. Among the states within 0.1 eV of the edge, that vertical distance falls to zero. The other spin's edge lies about 3.62 eV lower.", "The gap of these bands, 1.02 eV, is well under HSE06's, 2.70, but HSE06 can overstate the gaps of such compounds, so either may be the nearer.", "The remaining notes are on the crystal's structure and ground state.", "The crystal's structure is within 0.1 Å of space group Cmcm.", "The crystal's relaxation began in space group Cmcm with 22 atoms in the primitive cell, and didn't keep that symmetry.", "The magnetic order is undecided, since the lowest states are too close to rank with confidence.", "The gap depends on the order: in r²SCAN+U and on the same k-points, another state, with opposed spins and no net moment, has a gap that is 0.08 eV wider."], "on_the_method": {"known_error": "We have no test on magnets or on bands as narrow as its electrons' and holes', whose masses depend strongly on the functional and the U, and whose real carriers often hop as small polarons."}}, "run_times": {"this_property": ["r²SCAN+U single point with band energies, 6 runs (22 atoms, 144 k-points, spin-polarised): from 23 s (bands at 1 k-point) to 2.0 min (bands at 320 k-points) on 16 vCPUs (AMD EPYC), summing to 7.0 min.", "BoltzTraP2, band interpolation and Boltzmann transport (22 atoms, 13 bands, 397 irreducible k-points): 8 s on 4 vCPUs (Intel Xeon).", "Together these used 1.9 vCPU-hours."]}}